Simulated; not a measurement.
{"step": "WHF5* + H* → WF5* + H2*", "face": "W(110)", "about": "Part of a network of reactions for the thermal atomic layer deposition of W on itself. The slab was cut from the crystal at rev-vdW-DF2's lattice (a = 3.172 Å), and is 6.7 Å thick, with its lowest 50% of atoms held. In rev-vdW-DF2's tests of this slab with Cl, CO and an adatom, a finer k-mesh than the energies' moved an energy of adsorption by up to 0.04 eV (2.1%), a wider cell (where the site was the same) by 0.010 eV (0.5%), and more held layers by 0.02 eV (0.8%), where the percentages are of those energies' mean size.", "method": "Plane-wave PAW DFT in our DFT code. rev-vdW-DF2 made the structures and vibrations, from starts that learned potentials proposed, and r²SCAN+rVV10, optB88-vdW and RPBE are single points on those structures. optB88-vdW is close kin to rev-vdW-DF2, so their agreement shows little, and RPBE has no dispersion, so it binds large fragments too weakly. A star marks what is adsorbed. Each fragment is alone in its cell on a clean face, where a film that grows is crowded and rough. Energies are electronic, with no zero-point energy unless they say so. The slab is W64, with its lowest 32 atoms held, in a cell of 1.14 nm² by 25 Å, with a dipole correction. Its k-mesh is 3×3 for structures and 3×3 for energies, which are extrapolated from a Gaussian smearing of 0.2 eV. Each energy had a search for lower electronic states. rev-vdW-DF2's also tested for a magnet, and the other methods have spin only where it found one. Wavenumbers are with the slab held still, so by the reduced mass the stretch of a bond to one of its atoms is too low, by up to about half where that atom is much the lighter. Reactants and products are each at their lowest found, and apart, from runs that aren't among those timed here. For a metal complex that any cycle doses, a whole silane, H2, O2, O3 and N2O, that is only among the forms in which it lands from the gas. Atoms count as bonded within 1.22 times the sum of their covalent radii plus 0.1 Å, and hollows of different stacking aren't told apart.", "search": "The learned potential PET-MAD began 36 scans and 80 guesses with the bonds half made, and refined the lowest. Another learned potential climbed from 32 copies of the lowest tops. DFT tried 1 of the lowest paths, and a lower one may exist. Moves between sites and conformers are taken to be faster than the step. One calculator jumped between all these structures, which is the likely cause of any warning on its trajectory's energy.", "known_errors": ["Against 15 barriers of small molecules on Ru, Rh, Ir and NiAl, derived from measurements (three are those of functionals that match molecular beams, one of them RPBE), the mean absolute error was 0.41 eV (46% of the mean size) in rev-vdW-DF2, 0.50 (55%) in r²SCAN+rVV10, 0.35 (39%) in optB88-vdW and 0.16 (18%) in RPBE. On average rev-vdW-DF2 put the 7 from the gas 0.56 eV (77%) too low, the 5 splittings on the surface 0.29 eV (31%) too low and the 3 recombinations 0.28 eV (22%) too high. In rev-vdW-DF2, 29 differences between them of over 0.2 eV (0.87 on average) were 58% off, and 86% had the right sign. So rev-vdW-DF2 missed our pass mark (0.2 eV and 25%, with differences under 50% off and 85% right in sign). RPBE met it. Trends between faces are barely tested. No measured case had a halogen, a precursor or a large ligand, or was on Mo or a silicide.", "In all 26 whole reactions that were checked against tabulated enthalpies (of metal halides, carbonyls and RuO₄), all four methods put the way from the gaseous precursor to the film too far uphill, by a mean 1.6 to 1.9 eV a molecule (47% to 57% of the mean size). Their spread doesn't show this error, and how it's shared among the steps is unknown.", "A random 162 steps were searched again on PET-MAD alone, about three times as hard and from another seed. In rev-vdW-DF2 its top was over 0.1 eV lower (about 14% of a typical barrier) in 24, and that much higher in 11. Only 10 of the lower ones were converged saddles that lead to the products, and those were at most 0.5 eV lower.", "As a test of the program alone, VASP made r²SCAN+rVV10 single points on the same structures for 1099 steps of smaller fragments without spin. Its barriers differed from our DFT code's by a mean 0.004 eV (0.6% of their mean size), and by at most 0.03."], "outcome": "On the lowest proposed path DFT couldn't converge this step's saddle, so the barrier is only an estimate, which may be too high or too low. The top is no stationary point: DFT relaxed it with its reacting coordinates held where PET-MAD's path was highest, and with springs on any other bond within the adsorbate that was about to part. ", "reaction_energy_eV": {"rev-vdW-DF2": -0.15, "r²SCAN+rVV10": -0.03, "optB88-vdW": -0.2, "RPBE": -0.25, "range": "0.22 eV, 140% of their mean size (0.17 eV without RPBE)", "signs": "too near zero to tell"}, "in_rev-vdW-DF2": {"apart": {"WHF5*": "W to 4 W; F to 1 W (×4); H to 3 W", "H*": "H to 3 W", "WF5*": "W to 4 W; F to 1 W (×4)", "H2*": "H to 1 W (×2)"}, "at_the_top": {"bonds_to_the_slab_Å": {"W1–W(s)": [2.58, 2.94, 2.98, 3.22], "F2–W(s)": [2.14], "F5–W(s)": [2.06], "F6–W(s)": [2.13], "H7–W(s)": [1.98, 1.99, 2.03], "H8–W(s)": [1.89, 1.94]}, "own_bonds_Å": {"W1–F2": 2.06, "W1–F3": 1.89, "W1–F4": 1.91, "W1–F5": 2.43, "W1–F6": 2.05}, "bader_charge_e": -2.09, "bader_charges_e": {"W1": 1.77, "F2": -0.68, "F3": -0.61, "F4": -0.64, "F5": -0.69, "F6": -0.67, "H7": -0.27, "H8": -0.28}, "work_function_eV": {"clean": 5.02, "with_it": 5.33}, "d_band_centre_of_the_bonded_atoms_when_clean_eV": 0.0, "largest_move_of_a_slab_atom_Å": 0.17}}, "run_times": ["a search for a fragment's poses with the learned potential PET-MAD (71 atoms): 642 s on 16 vCPUs (AMD EPYC).", "a search for a step's saddles with the learned potential PET-MAD (72 atoms): 3,131 s on 16 vCPUs (Intel Xeon).", "rev-vdW-DF2 search for a saddle and its ends in our DFT code, with the learned potential PET-MAD choosing the steps (72 atoms): 10,368 s on 16 vCPUs (Intel Xeon).", "rev-vdW-DF2 relaxation of a slab in our DFT code (64 atoms): 78 s on 16 vCPUs (Intel Xeon).", "rev-vdW-DF2 single point on a slab in our DFT code, with a search for lower electronic states, 3 runs (64 to 72 atoms): 122 to 448 s each on 16 vCPUs (AMD EPYC, Intel Xeon).", "r²SCAN+rVV10 single point on a slab in our DFT code, with a search for lower electronic states, 2 runs (64 to 72 atoms): 151 to 232 s each on 16 vCPUs (AMD EPYC).", "optB88-vdW single point on a slab in our DFT code, with a search for lower electronic states, 2 runs (64 to 72 atoms): 45 to 58 s each on 16 vCPUs (AMD EPYC).", "RPBE single point on a slab in our DFT code, with a search for lower electronic states, 2 runs (64 to 72 atoms): 29 to 57 s each on 16 vCPUs (AMD EPYC, Intel Xeon).", "searches for saddles and their ends with a learned potential, and not DFT (72 atoms): 22 s on one shared H100.", "rev-vdW-DF2 force constants of an adsorbate by finite differences in our DFT code, 2 runs (72 atoms): 755 to 1,437 s each on 16 vCPUs (AMD EPYC, Intel Xeon)."]}